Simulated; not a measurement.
{"formula": "LaP", "space_group": "Fm-3m", "property": "point defect", "of": {"defect": "interstitial P"}, "method": {"name": "r²SCAN+rVV10 supercell at one k-point, searched from several starting structures in PBEsol, corrected for its size, and set against HSE06's band edges", "program": "VASP 6.6.1, with our DFT code for the band edges and the permittivity, and pydefect 0.10.1 for the correction", "known_error": "This sort of defect wasn't checked systematically, but donors' levels deeper than 0.1 eV were 0.4 eV from measured ones on average, and anion vacancies' 0.6 eV; formation energies were 0.5 eV off for Schottky and Frenkel pairs, nearly all in halides, and a like calculation of neutral oxygen vacancies was 0.8 eV off; those tests had no host whose gap r²SCAN closes."}, "caution": "Some of these results are doubtful; see the notes after them.", "values": {"host_band_gap_eV": 0.13, "stable_charges": [3, 2, 1, 0], "further_charges_may_be_stable": true, "transition_levels": [{"charges": "+3/+2", "above_valence_band_eV": 0.12, "below_conduction_band_eV": 0.01, "kind": "shallow donor"}, {"charges": "+2/+1", "above_valence_band_eV": 0.12, "below_conduction_band_eV": 0.01}, {"charges": "+1/0", "above_valence_band_eV": 0.12, "below_conduction_band_eV": 0.0, "kind": "shallow donor"}], "formation_energy_with_fermi_level_at_valence_band_top_eV": {"+3": 1.27, "+2": 1.39, "+1": 1.51, "0": 1.64}, "formation_energy_with_fermi_level_in_mid_gap_eV": 1.46, "growth_for_these_energies": {"favours_the_defect": "most", "chemical_potentials_from_elements_at_0_K_eV": {"P": -0.22}, "in_equilibrium_with": ["solid LaP₂ from the Materials Project"]}, "opposite_growth": {"chemical_potentials_from_elements_at_0_K_eV": {"P": -3.53}, "in_equilibrium_with": ["solid La₆P₅ from Alexandria"], "adds_to_formation_energy_eV": 3.31}}, "structure": {"cell": {"a": 6.05}, "sites": [["La", "4a", 0, 0, 0], ["P", "4b", 0.5, 0.5, 0.5]], "relaxed_in": "r²SCAN+rVV10", "starting_structure": "a measured one from the Crystallography Open Database"}, "ground_state": {"method": "r²SCAN+rVV10", "program": "our DFT code", "energy_above_hull_meV_per_atom": 0, "magnetic_order": "none"}, "notes_on_the_results": {"notes": ["Charges from +3 to −3 were calculated, in a supercell of 54 atoms whose images lie 12.8 Å apart. There, at one mean-value k-point, away from Γ, VASP relaxed 20 defect structures with PBEsol, and then, with r²SCAN+rVV10, the best at each charge that the defect held. A relaxation stops, often at its first step in the second functional, once it is predicted to gain under 4 meV more in the first or 8 meV in the second, and that gain is counted. One that runs out of steps may have up to 50 meV left. The size correction (after Kumagai and Oba) uses a static permittivity of 58. Across a direct gap of only 0.32 eV that permittivity may be too large, and so the correction too small. It may also be unconverged.", "Aligned by the mean electrostatic potential, HSE06's valence-band top lies 0.11 eV below r²SCAN+rVV10's, and its conduction-band bottom 0.03 eV below r²SCAN+rVV10's, whose gap is 0.05 eV with the supercell's settings. Since its bands meet or nearly do, r²SCAN+rVV10's edges needn't be the same states as HSE06's, so whatever rests on them is rough. Unless it is said below, a deep level stays put while those edges move, so its depth changes by that edge's shift.", "The level (+3/+2) is shallow: no deeper state of its electron was found by a search that began in PBEsol, and a hydrogen-like model with a calculated band mass of 0.16 free-electron masses binds it by under 0.01 eV. The level (+1/0) is shallow: no deeper state of its electron was found by a search that began in PBEsol, and a hydrogen-like model with a calculated band mass of 0.16 free-electron masses binds it by under 0.01 eV.", "At a charge of +1, it has 2 P at 2.18 Å. At a charge of +3, it has 3 P at 2.21 Å.", "From its element at 0 K, whatever else that would form, it costs 0.22 eV less.", "Much of the conduction-band bottom lies on La, whose 4f levels r²SCAN+rVV10 misplaces, so the defect's levels are less sure than usual. That near the valence-band top, and at so high a charge, (+2/+1) may not lie in the gap at all, given the error of the correction for the cell's size. The search stops at a charge of +3, though the defect has more electrons to lose. So a level may be missing, and the formation energy too high where the Fermi level is low.", "With the Fermi level at the valence-band top, the formation energy is 2.62 eV at a charge of −1. By these runs that charge is never stable, and in a larger cell the defect may not keep it.", "With so narrow a gap in r²SCAN the bands are far from parabolic, so the band mass is rough, and so is a shallow level's depth. Only the nearest neighbours are listed, so longer bonds may be left out.", "The remaining notes are on the crystal's structure and ground state.", "The ground state's bands, in r²SCAN+rVV10, touch or overlap only slightly, and that functional can close a real gap."]}, "run_times": {"this_property": ["Our DFT code, r²SCAN single point, 2 runs (2 atoms): 4 s (6×6×6 k-mesh) and 7 s (16×16×16 k-mesh) on 4 vCPUs (AMD EPYC).", "Our DFT code, r²SCAN single point with band energies, 4 runs (2 atoms): from 4 s (9×9×9 k-mesh, bands at 3 k-points) to 6 s (9×9×9 k-mesh, bands at 132 k-points) on 4 vCPUs (AMD EPYC), summing to 20 s.", "Our DFT code, HSE06 single point with band energies, 4 runs (2 atoms, 7×7×7 k-mesh): from 13 s (bands at 2 k-points) to 34 s (bands at 6 k-points) on 16 vCPUs (AMD EPYC), summing to 84 s.", "Our DFT code, r²SCAN DFPT Γ-point phonons, permittivity and Born charges with their ground state (2 atoms, 9×9×9 k-mesh, 14×14×14 k-mesh for the density and further k-points of its own for the field's response): 19 s on 4 vCPUs (AMD EPYC).", "pydefect, finite-size charge corrections, 22 runs: 2 to 3 s each on 4 vCPUs, summing to 48 s.", "Its runs, timed or not, include those on the perfect crystal, and any on an element, but not those behind its hull of competing phases."]}}